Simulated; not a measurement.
{"fragment": "HI", "formula": "HI", "covered_by": "F*, 12 in the cell, or 7.8 a nm²", "face": "NbSi₂(10-12)", "about": "Part of a network of reactions for the thermal atomic layer deposition of NbSi2 on itself. The slab was cut from the crystal at rev-vdW-DF2's lattice (a = 4.810, c = 6.607 Å), and is 7.6 Å thick, with its lowest 52% of atoms held and Si outermost. In rev-vdW-DF2 it had the lowest surface energy, by only 1 to 3%, of 24 endings of 6 low-index faces that aren't polar, each in its smallest cell, at chemical potentials midway between those of the film's equilibria with its two neighbouring solids. In rev-vdW-DF2's tests of this slab with Cl, CO and an adatom, a finer k-mesh than the energies' moved an energy of adsorption by up to 0.006 eV (0.5%), a wider cell (where the site was the same) by 0.01 eV (1.0%), and more held layers by 0.03 eV (2.5%), where the percentages are of those energies' mean size.", "method": "Plane-wave PAW DFT in our DFT code. rev-vdW-DF2 made the structures and vibrations, from starts that learned potentials proposed, and r²SCAN+rVV10, optB88-vdW and RPBE are single points on those structures. optB88-vdW is close kin to rev-vdW-DF2, so their agreement shows little. RPBE has no dispersion, so it binds large fragments too weakly, to the slab and to each other. A star marks what is adsorbed. Energies are electronic, with no zero-point energy unless they say so. PET-MAD ran with D3 dispersion. The slab is Nb27Si60, with its lowest 45 atoms held, in a cell of 1.53 nm² by 25 Å, with a dipole correction. Its k-mesh is 2×2 shifted for structures and 3×3 shifted for energies, which are extrapolated from a Gaussian smearing of 0.2 eV. Each energy had a search for lower electronic states. rev-vdW-DF2's also tested for a magnet, and the other methods have spin only where it found one. In a bond or a structure the slab's atoms are marked (s) and the layer's (l), and z is from the slab's highest atom under the layer alone. Atoms count as bonded within 1.22 times the sum of their covalent radii plus 0.1 Å, and hollows of different stacking aren't told apart. Wavenumbers are with the slab held still, so by the reduced mass the stretch of a bond to one of its atoms is too low, by up to about half where that atom is much the lighter. The layer is held still too, so the stretch of a heavy atom's bond to one of its light atoms can be several times too low. The layer's copies are spectators, and whatever the equation names is added to them. Every structure has that same count, which stay whole on the slab but are arranged anew, and its energy is taken against the layer alone, as its own search arranged it, which needn't be the lowest way. What is added can squeeze the spectators into the rest of a small cell, which can cost more than on a wide face at this coverage. Only a metal atom that is added, bare or in a complex, may bond to spectators, and not if one of its ligands is their like. Any other bond to one counts as another species, and so as another step. Whether such a layer would form, or last at a process's temperature, isn't tested here.", "the_layer_alone_in_rev-vdW-DF2": {"copies_by_their_bonds": {"F to 1 Nb and 1 Si": 6, "F to 1 Si": 6}, "it_rebuilds_the_face": "It moves atoms of the slab by up to about 1.1 Å."}, "known_errors": ["Against 9 binding energies of H, O and small molecules on Ru, Rh and Ir, derived from measurements, the mean absolute error was 0.33 eV (29% of the mean size) in rev-vdW-DF2, 0.49 (43%) in r²SCAN+rVV10, 0.33 (29%) in optB88-vdW and 0.29 (25%) in RPBE. In rev-vdW-DF2, all of them were too strong. RPBE's error is mostly that of NH₃ and two alkanes, which it binds too weakly or not at all. In rev-vdW-DF2, 7 differences between them of over 0.2 eV (0.61 on average) were 25% off, and 100% had the right sign. So rev-vdW-DF2 missed our pass mark (0.2 eV and 25%, with differences under 50% off and 85% right in sign). Trends between faces are barely tested. No measured case had a halogen, a precursor or a large ligand, or was on Mo or a compound.", "That check is of clean faces. Among spectators only two values were checked, water's binding among O on Ru and CO's barrier to burning among O on Rh (with 0.44 of a layer, against the measured 0.5), and the mean absolute error was 0.18 eV (20% of the mean size) in rev-vdW-DF2, 0.33 (37%) in r²SCAN+rVV10, 0.18 (21%) in optB88-vdW and 0.27 (30%) in RPBE. These are too few for a pass.", "A lower arrangement may exist. A fragment that is no step's reactant has seldom had such a start.", "Of 161 random states and tops on covered faces, a search twice as long from another seed found one lower by over 0.1 eV for 29 (18%), by 1.12 eV at most, and only a higher one for 25. It found one for 1 of the 2 that had none.", "In 14 random cases with no spin in the narrower cells, VASP's r²SCAN+rVV10 gave the saddles' heights over their two ends within 0.008 eV of this program's on average (1.0% of their mean size), and 0.04 eV at worst."], "search": "The learned potential PET-MAD relaxed 118 starts, and then 96 changes to the lowest. Some were set aside, as it broke up (30 starts); it bonded to a spectator (1 start). Another learned potential relaxed the lowest again. DFT relaxed 5 of the proposed structures.", "reaction": "HI(g) → HI*", "its_energy_eV": {"covered": {"rev-vdW-DF2": -0.54, "r²SCAN+rVV10": -0.59, "optB88-vdW": -0.57, "RPBE": 0.14, "range": "0.73 eV, 159% of their mean size (0.05 eV without RPBE)", "signs": "differ, but only by RPBE's"}, "clean": {"rev-vdW-DF2": -0.38, "r²SCAN+rVV10": -0.39, "optB88-vdW": -0.38, "RPBE": 0.09}}, "rise_from_the_clean_face_eV": {"rev-vdW-DF2": -0.16, "r²SCAN+rVV10": -0.2, "optB88-vdW": -0.19, "RPBE": 0.05, "range": "0.25 eV, 167% of their mean size (0.04 eV without RPBE)", "signs": "differ, but only by RPBE's"}, "in_rev-vdW-DF2": {"bonded": "I to 1 Nb", "bonded_on_the_clean_face": "I to 1 Nb", "bonds_to_the_slab_Å": {"I1–Nb(s)": [3.16]}, "own_bonds_Å": {"I1–H2": 1.64}, "bader_charge_e": 0.18, "bader_charges_e": {"I1": 0.2, "H2": -0.02}, "work_function_eV": {"the_layer_alone": 5.64, "with_it": 5.27}, "wavenumbers_cm-1": "54 65 70 246 468 2151", "to_the_nearest_spectators_Å": ["I1–F(l) 2.81", "I1–F(l) 3.40", "I1–F(l) 3.58"], "structure_Å": "I1 0.00 0.00 1.52; H2 -0.51 -1.54 1.77; Nb(s) 0.26 -0.05 -1.63; F(l) 1.06 2.49 0.77; F(l) -2.65 -1.79 0.39; F(l) 0.23 -3.44 0.59"}, "notes_on_the_results": {"doubts": ["HI*, with the layer, moves an atom of the slab by about 1.51 Å, so it doesn't simply lie on the face as that was cut."]}, "run_times": ["a search for a fragment's layers with the learned potential PET-MAD (123 atoms): 4,929 s on 16 vCPUs (AMD EPYC).", "anneals by molecular dynamics, and relaxations with a learned potential, and not DFT (99 atoms): 135 s on one shared H100.", "relaxations with a learned potential, and not DFT, 2 runs (99 to 101 atoms): 1 to 2 s each on one shared H100.", "rev-vdW-DF2 relaxation of a slab in our DFT code, 10 runs (99 to 101 atoms): 78 to 292 s each on 16 vCPUs (AMD EPYC, Intel Xeon).", "rev-vdW-DF2 single point on a slab in our DFT code, with a search for lower electronic states, 6 runs (99 to 101 atoms): 32 to 714 s each on 16 vCPUs (AMD EPYC, Intel Xeon).", "a search for a fragment's poses with the learned potential PET-MAD (89 atoms): 140 s on 16 vCPUs (AMD EPYC).", "a search for a fragment's poses among spectators with the learned potential PET-MAD (101 atoms): 686 s on 16 vCPUs (AMD EPYC).", "r²SCAN+rVV10 single point on a slab in our DFT code, with a search for lower electronic states, 3 runs (99 to 101 atoms): 126 to 312 s each on 16 vCPUs (AMD EPYC, Intel Xeon).", "optB88-vdW single point on a slab in our DFT code, with a search for lower electronic states, 3 runs (99 to 101 atoms): 66 to 77 s each on 16 vCPUs (AMD EPYC, Intel Xeon).", "RPBE single point on a slab in our DFT code, with a search for lower electronic states, 3 runs (99 to 101 atoms): 36 to 45 s each on 16 vCPUs (AMD EPYC).", "rev-vdW-DF2 force constants of an adsorbate by finite differences in our DFT code (101 atoms): 207 s on 16 vCPUs (AMD EPYC)."]}